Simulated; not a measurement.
{"formula": "Mg2TeS", "space_group": "R3m", "property": "orbital make-up of the electronic states", "method": {"name": "r²SCAN+rVV10, with Löwdin's projections of the states", "program": "our DFT code", "known_error": "In our tests on 61 crystals, our DFT code and VASP agreed within 0.05 eV on a centre and 1 point on a share nine times in ten, but another choice of orbitals often changes a share by 10 to 60% of itself, and typically moves a centre by 0.1 eV, or by 0.3 for an early metal's d and 0.7 for a metal's p."}, "notes": ["Our DFT code projects the states on free atoms' orbitals, made orthogonal by Löwdin's method, and our own script averages over energy, so counts and shares are approximate.", "A shell's centre is the mean energy of the middle 80% of its filled states, over all its element's atoms, and its marks are the means around their 10% and 90% points. Its count includes its share of the bonds, so a formally empty shell has one too.", "Energies are from the valence-band top, and states are counted down to −17 eV. A shell may have gaps between its marks, so its centre is a mean and needn't be a level. Weight in a distant band can pull a mark far out, and the centre too.", "The shares of the highest filled and the lowest empty state are means over any states that are degenerate with them. Those within 0.3 eV can differ, since a flatter band nearby can outweigh that state.", "These states are calculated without spin–orbit coupling, which would split Te 5p.", "The remaining notes are on the crystal's structure and ground state.", "The gap in r²SCAN+rVV10 is typically 20 to 30% too narrow, by our tests.", "With spin–orbit coupling a gap in r²SCAN+rVV10 is usually too narrow, so it needn't be nearer the real one than the gap without."], "caution": "Some of these results are doubtful; see the notes after them.", "structure": {"cell": {"a": 4.26, "c": 21.056}, "sites": [["Mg", "3a", 0, 0, 0], ["Mg", "3a", 0, 0, 0.4805], ["Te", "3a", 0, 0, 0.6124], ["S", "3a", 0, 0, 0.1159]], "relaxed_in": "r²SCAN+rVV10", "starting_structure": "a calculated one from the Materials Project"}, "values": {"filled_shells": {"Te 5s": {"electrons_per_atom": 1.8, "centre_eV": -10.25, "lower_mark_eV": -10.6, "upper_mark_eV": -9.4}, "Te 5p": {"electrons_per_atom": 5.4, "centre_eV": -1.72, "lower_mark_eV": -3.5, "upper_mark_eV": -0.5}, "S 3p": {"electrons_per_atom": 5.4, "centre_eV": -2.88, "lower_mark_eV": -4.0, "upper_mark_eV": -1.8}}, "shares_within_0.3_eV_of_the_valence_band_top_percent": {"Te 5p": 96, "S 3p": 1, "the rest": 3}, "shares_within_0.3_eV_of_the_conduction_band_bottom_percent": {"Te 5s": 7, "S 3p": 2, "Te 5p": 2, "the rest": 88}, "shares_of_the_highest_filled_state_percent": {"Te 5p": 97, "S 3p": 1, "the rest": 2}, "shares_of_the_lowest_empty_state_percent": {"Te 5s": 8, "Te 5p": 1, "the rest": 91}}, "ground_state": {"method": "r²SCAN+rVV10", "program": "our DFT code", "energy_above_hull_meV_per_atom": 97, "magnetic_order": "none"}, "notes_on_the_results": {"notes": ["The rest of the states lies in shells that aren't named, such as most elements' outer s, or in no orbital, as between the atoms. At the conduction-band bottom it is so large that the named shells are a poor description. Most metals' empty p shells aren't projected on, so their neighbours' counts and shares take in part of that weight.", "The remaining notes are on the crystal's structure and ground state.", "Another structure of this formula, one from Alexandria in space group I-42d, lies 42 meV per atom below the crystal."]}, "run_times": {"this_property": ["Our DFT code, r²SCAN+rVV10 single point with density of states (4 atoms, 7×7×7 k-mesh, 15×15×15 k-mesh for the density of states): 15 s on 16 vCPUs (AMD EPYC)."]}}